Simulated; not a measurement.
{"step": "MoH2Cp2* → MoH2(Cp)* + (Cp)*", "covered_by": "N(CH3)2*, 6 in the cell, or 3.6 a nm²", "abbreviations": {"Cp": "cyclopentadienyl, C5H5"}, "face": "tetragonal MoSi₂(112)", "about": "Part of a network of reactions for the thermal atomic layer deposition of MoSi2 on itself. The slab was cut from the crystal at rev-vdW-DF2's lattice (a = 3.215, c = 7.867 Å), and is 8.3 Å thick, with its lowest 57% of atoms held and Si outermost. In rev-vdW-DF2 it had the lowest surface energy of 19 endings of 9 low-index faces that aren't polar, each in its smallest cell, at chemical potentials midway between those of the film's equilibria with its two neighbouring solids. In rev-vdW-DF2's tests of this slab with Cl, CO and an adatom, a finer k-mesh than the energies' moved an energy of adsorption by up to 0.02 eV (1.8%), a wider cell (where the site was the same) by 0.03 eV (2.3%), and more held layers by 0.09 eV (7.4%), where the percentages are of those energies' mean size. Its outer atoms shift off their symmetric places, in patterns that lie within 0.02 eV a cell of one another. The film is taken to be this form of the crystal, though it may grow in another, or be amorphous.", "method": "Plane-wave PAW DFT in our DFT code. rev-vdW-DF2 made the structures and vibrations, from starts that learned potentials proposed, and r²SCAN+rVV10, optB88-vdW and RPBE are single points on those structures. optB88-vdW is close kin to rev-vdW-DF2, so their agreement shows little. RPBE has no dispersion, so it binds large fragments too weakly, to the slab and to each other. A star marks what is adsorbed. Energies are electronic, with no zero-point energy unless they say so. PET-MAD ran with D3 dispersion. The slab is Mo32Si80, with its lowest 64 atoms held, in a cell of 1.65 nm² by 27.5 Å, with a dipole correction. Its k-mesh is 2×2 shifted for structures and 2×2 shifted for energies, which are extrapolated from a Gaussian smearing of 0.2 eV. Each energy had a search for lower electronic states. rev-vdW-DF2's also tested for a magnet, and the other methods have spin only where it found one. In a bond or a structure the slab's atoms are marked (s) and the layer's (l), and z is from the slab's highest atom under the layer alone. Atoms count as bonded within 1.22 times the sum of their covalent radii plus 0.1 Å, and hollows of different stacking aren't told apart. Wavenumbers are with the slab held still, so by the reduced mass the stretch of a bond to one of its atoms is too low, by up to about half where that atom is much the lighter. The layer is held still too, so the stretch of a heavy atom's bond to one of its light atoms can be several times too low. The layer's copies are spectators, and whatever the equation names is added to them. Every structure has that same count, which stay whole on the slab but are arranged anew, and its energy is taken against the layer alone, as its own search arranged it, which needn't be the lowest way. What is added can squeeze the spectators into the rest of a small cell, which can cost more than on a wide face at this coverage. Only a metal atom that is added, bare or in a complex, may bond to spectators, and not if one of its ligands is their like. Any other bond to one counts as another species, and so as another step. Whether such a layer would form, or last at a process's temperature, isn't tested here. Each reactant and product is at its lowest found, in a cell of its own with the whole layer. But MoH2Cp2* was sought by landing the free molecule, so a lower form may lie behind a barrier. A path may pass through such a form, and the values still count from the given one.", "the_layer_alone_in_rev-vdW-DF2": {"copies_by_their_bonds": {"N to 1 Si": 6}}, "search": "The learned potential PET-MAD began 64 scans, tried tops in 128 further arrangements of the spectators, and refined the lowest. DFT tried 1 of its lowest paths, and a lower one may exist. Moves between sites, of the spectators too, are taken to be faster than the step.", "known_errors": ["Against 15 barriers of small molecules on Ru, Rh, Ir and NiAl, derived from measurements (three are those of functionals that match molecular beams, one of them RPBE), the mean absolute error was 0.41 eV (46% of the mean size) in rev-vdW-DF2, 0.50 (55%) in r²SCAN+rVV10, 0.35 (39%) in optB88-vdW and 0.16 (18%) in RPBE. On average rev-vdW-DF2 put the 7 from the gas 0.56 eV (77%) too low, the 5 splittings on the surface 0.29 eV (31%) too low and the 3 recombinations 0.28 eV (22%) too high. In rev-vdW-DF2, 29 differences between them of over 0.2 eV (0.87 on average) were 58% off, and 86% had the right sign. So rev-vdW-DF2 missed our pass mark (0.2 eV and 25%, with differences under 50% off and 85% right in sign). RPBE met it. Trends between faces are barely tested. No measured case had a halogen, a precursor or a large ligand, or was on Mo or a silicide.", "In all 26 whole reactions that were checked against tabulated enthalpies (of metal halides, carbonyls and RuO₄), all four methods put the way from the gaseous precursor to the film too far uphill, by a mean 1.6 to 1.9 eV a molecule (47% to 57% of the mean size). Their spread doesn't show this error, and how it's shared among the steps is unknown.", "That check is of clean faces. Among spectators only two values were checked, water's binding among O on Ru and CO's barrier to burning among O on Rh (with 0.44 of a layer, against the measured 0.5), and the mean absolute error was 0.18 eV (20% of the mean size) in rev-vdW-DF2, 0.33 (37%) in r²SCAN+rVV10, 0.18 (21%) in optB88-vdW and 0.27 (30%) in RPBE. These are too few for a pass.", "A lower arrangement may exist. A fragment that is no step's reactant has seldom had such a start.", "Of 161 random states and tops on covered faces, a search twice as long from another seed found one lower by over 0.1 eV for 29 (18%), by 1.12 eV at most, and only a higher one for 25. It found one for 1 of the 2 that had none.", "In 14 random cases with no spin in the narrower cells, VASP's r²SCAN+rVV10 gave the saddles' heights over their two ends within 0.008 eV of this program's on average (1.0% of their mean size), and 0.04 eV at worst."], "outcome": "The top is a saddle that was converged on DFT's forces, with a negative curvature along its mode. DFT relaxations from its two sides gave the structures before and after it. Those could stop at 0.05 eV/Å, so either may be a shelf and no true minimum. It's the highest point of a path of several stages, not all of which DFT followed. The reactants are still whole on both sides of this saddle, so it only changes how they're bound. A further search went on from there towards the products, and its top lies 0.17 eV lower in rev-vdW-DF2.", "top_above_the_reactants_eV": {"covered": {"rev-vdW-DF2": 1.73, "r²SCAN+rVV10": 1.75, "optB88-vdW": 1.7, "RPBE": 1.77, "range": "0.07 eV, 4% of their mean size (0.05 eV without RPBE)"}, "clean": {"rev-vdW-DF2": 1.19, "r²SCAN+rVV10": 1.26, "optB88-vdW": 1.18, "RPBE": 1.19}}, "top_above_the_free_molecule_eV": {"covered": {"rev-vdW-DF2": 1.25, "r²SCAN+rVV10": 1.04, "optB88-vdW": 1.01, "RPBE": 3.96, "range": "2.95 eV, 163% of their mean size (0.24 eV without RPBE)", "signs": "agree"}, "clean": {"rev-vdW-DF2": -0.15, "r²SCAN+rVV10": -0.2, "optB88-vdW": -0.23, "RPBE": 1.09}}, "rates": {"about": "By transition-state theory, at kT/h over the highest in free energy of the top and the two sides, with no tunnelling, diffusion or count of equivalent paths. Where two fragments meet, a constant is per site, and is to be multiplied by both coverages. The adsorbate's atoms vibrate harmonically on a rigid slab, with imaginary modes and those under 50 cm⁻¹ raised to that, which understates the entropy of what is loosely bound. They leave out the layer's own vibrations and the entropy of its arrangements. The products apart have no energy here, so no rise to them is counted.", "°C": [200, 300, 400], "forward": {"rev-vdW-DF2_zero_point_change_to_the_top_eV": -0.08, "rev-vdW-DF2_prefactor_over_the_top_at_300_°C_per_s": "1.6e+13", "log10_rate_constant_per_s": {"rev-vdW-DF2": [-4.4, -1.3, 0.9], "r²SCAN+rVV10": [-4.7, -1.5, 0.8], "optB88-vdW": [-4.1, -1.0, 1.2], "RPBE": [-4.8, -1.6, 0.6], "range": [0.7, 0.6, 0.6], "range_without_RPBE": [0.6, 0.5, 0.4]}}, "from_the_gas": {"about": "Of an ideal gas that is trapped at every collision, and then either leaves or takes this step, on 15 sites a nm². It assumes a free way to where the path begins, which may be a ready hole in the layer, so the real chance may be orders of magnitude lower.", "collisions_per_site_and_s_at_10_Pa": [5300.0, 4900.0, 4500.0], "log10_chance_per_collision_if_the_way_in_is_free": {"rev-vdW-DF2": [-17.9, -15.5, -13.7], "r²SCAN+rVV10": [-15.7, -13.7, -12.2], "optB88-vdW": [-15.3, -13.3, -11.9], "RPBE": [-46.8, -39.3, -34.0], "range": [31.5, 26.0, 22.1], "range_without_RPBE": [2.6, 2.2, 1.8]}}}, "in_rev-vdW-DF2": {"apart": {"MoH2Cp2*": "H to 1 Si"}, "along_the_path": {"before": {"eV_against_the_top_on_the_structures_mesh": -0.79, "parting_Mo1–C8_Å": 2.31, "bonded": "Mo to 1 Si; H to 1 Si; H to 1 Mo"}, "top": {"eV_against_the_top_on_the_structures_mesh": 0.0, "parting_Mo1–C8_Å": 2.29, "bonded": "Mo to 1 Mo and 1 Si; H to 1 Si; H to 1 Mo"}, "after": {"eV_against_the_top_on_the_structures_mesh": -0.14, "parting_Mo1–C8_Å": 2.25, "bonded": "Mo to 1 Mo and 1 Si; H to 1 Si; H to 1 Mo"}}, "at_the_top": {"bonds_to_the_slab_Å": {"Mo1–Si(s)": [2.4], "Mo1–Mo(s)": [3.38], "H22–Si(s)": [1.77], "H23–Mo(s)": [1.93]}, "own_bonds_Å": {"Mo1–C2": 2.38, "Mo1–C4": 2.39, "C2–C4": 1.42, "Mo1–C6": 2.32, "C4–C6": 1.42, "Mo1–C8": 2.29, "C6–C8": 1.42, "Mo1–C10": 2.32, "C2–C10": 1.43, "C8–C10": 1.43, "C12–C14": 1.42, "C14–C16": 1.4, "Mo1–C18": 2.26, "C16–C18": 1.45, "C12–C20": 1.39, "C18–C20": 1.44, "Mo1–H22": 1.7, "Mo1–H23": 1.82}, "bader_charge_e": -0.28, "bader_charges_e": {"Mo1": 1.1, "C2": -0.11, "C4": -0.11, "C6": -0.14, "C8": -0.14, "C10": -0.13, "C12": -0.06, "C14": -0.07, "C16": -0.08, "C18": -0.26, "C20": -0.06}, "work_function_eV": {"the_layer_alone": 3.75, "with_it": 3.77}, "wavenumbers_cm-1": "181i 52 63 66 77 91 98 107 147 169 194 263 312 354 383 453 514 580 581 600 612 671 712 732 771 808 809 814 816 823 828 834 869 881 904 910 977 992 1000 1012 1041 1050 1055 1060 1079 1112 1121 1227 1248 1307 1327 1346 1370 1404 1411 1421 1436 1444 1842 2933 3088 3099 3115 3148 3150 3157 3160 3171 3202", "to_the_nearest_spectators_Å": ["H7–H(l) 1.99", "H22–H(l) 2.00", "H19–H(l) 2.06"], "structure_Å": "Mo1 0.00 0.00 1.97; C2 0.42 -0.96 4.11; H3 -0.29 -0.87 4.92; C4 0.49 -2.01 3.16; H5 -0.16 -2.87 3.11; C6 1.54 -1.71 2.25; H7 1.80 -2.27 1.35; C8 2.14 -0.48 2.63; H9 2.97 0.00 2.14; C10 1.44 -0.01 3.79; H11 1.63 0.92 4.32; C12 -1.54 1.52 5.22; H13 -1.72 1.36 6.29; C14 -0.63 2.46 4.67; H15 -0.02 3.17 5.23; C16 -0.68 2.34 3.28; H17 -0.24 3.02 2.55; C18 -1.60 1.27 2.95; H19 -2.12 1.22 1.97; C20 -2.15 0.80 4.19; H21 -2.87 0.00 4.31; H22 0.83 1.45 1.64; H23 -0.60 -1.13 0.68; Mo(s) -0.88 -0.77 -1.20; Si(s) 0.61 1.08 -0.08; H(l) 2.07 -4.15 1.95; H(l) 2.57 2.40 1.90; H(l) -4.13 1.23 2.39"}}, "notes": ["MoH2Cp2* is bound differently on the clean face (Mo to 1 Si; H to 1 Si), so the two faces' values are of unlike states.", "On the clean face, the reactants are still whole on both sides of the saddle, so it only changes how they're bound. ", "In RPBE the reactant lies above the free molecule at this structure, so barriers and rates from that state mean little there."], "doubts": ["Some of these results are doubtful; see the notes after them."], "notes_on_the_results": {"doubts": ["In rev-vdW-DF2 1 of 4 starts of MoH2Cp2* on the clean face didn't stay as they were. The lowest of those became MoHCp2* + H*, 0.60 eV below the given state, which may be short-lived."]}, "run_times": ["a search for a fragment's layers with the learned potential PET-MAD (229 atoms): 10,271 s on 16 vCPUs (AMD EPYC).", "anneals by molecular dynamics, and relaxations with a learned potential, and not DFT (166 atoms): 111 s on one shared H100.", "relaxations with a learned potential, and not DFT (166 atoms): 2 s on one shared H100.", "rev-vdW-DF2 relaxation of a slab in our DFT code, 4 runs (166 atoms): 361 to 443 s each on 16 vCPUs (AMD EPYC).", "rev-vdW-DF2 single point on a slab in our DFT code, with a search for lower electronic states, 4 runs (166 to 189 atoms): 38 to 684 s each on 16 vCPUs (AMD EPYC, Intel Xeon).", "a search for a fragment's poses with the learned potential PET-MAD (135 atoms): 1,533 s on 16 vCPUs (AMD EPYC).", "a search for a step's saddles with the learned potential PET-MAD, 3 runs (135 to 189 atoms): 5,154 to 11,885 s each on 16 vCPUs (Intel Xeon).", "a search for a fragment's poses among spectators with the learned potential PET-MAD (189 atoms): 2,960 s on 16 vCPUs (Intel Xeon).", "rev-vdW-DF2 search for a saddle and its ends in our DFT code, with the learned potential PET-MAD choosing the steps, 2 runs (189 atoms): 2,274 to 12,657 s each on 16 vCPUs (AMD EPYC, Intel Xeon).", "r²SCAN+rVV10 single point on a slab in our DFT code, with a search for lower electronic states, 2 runs (166 to 189 atoms): 119 to 371 s each on 16 vCPUs (AMD EPYC, Intel Xeon).", "optB88-vdW single point on a slab in our DFT code, with a search for lower electronic states, 2 runs (166 to 189 atoms): 131 to 157 s each on 16 vCPUs (Intel Xeon).", "RPBE single point on a slab in our DFT code, with a search for lower electronic states, 2 runs (166 to 189 atoms): 54 to 71 s each on 16 vCPUs (Intel Xeon).", "rev-vdW-DF2 force constants of an adsorbate by finite differences in our DFT code, 4 runs (189 atoms): 2,944 to 5,862 s each on 16 vCPUs (Intel Xeon)."]}